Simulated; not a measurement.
{"formula": "CaRhZn", "space_group": "Pnma", "property": "optical response and colour of a metal", "method": {"name": "r²SCAN", "program": "dft", "known_error": "In our tests on 21 metals, its reflectance near 633 nm missed the measured one by 4 percentage points in the median, but by 19 to 28 in copper, TiN and AuAl₂, and in an earlier test by 38 in VN."}, "notes": ["The spectrum is that of independent particles, without local fields or spin–orbit coupling. The free electrons' damping isn't calculated, but taken as 0.1 eV. The transitions between bands are smeared by 0.1 eV, and their lifetimes, which would smooth peaks and dips, are left out.", "A reflectance is a flat surface's at normal incidence, and the colour is that of its mirror reflection in daylight. They and ε are means over polarisations. The film is free-standing and has that mean ε, and the sunlight is AM1.5G. The sphere is far smaller than the wavelength, and a value for a range is a mean over photon energy.", "The lowest plasmon is taken as the first energy at which ε₁ rises through zero with an ε₂ under 2, or under 5 if that zero is sharp. The strongest peak of energy loss can lie far higher. Over 8 eV ε₁ often grazes zero, so the plasmon can be many eV wide, and another zero could have counted. Its energy hasn't been tested against measurement."], "values": {"unscreened_plasma_energy_of_free_electrons_eV": 3.95, "least_unscreened_plasma_energy_over_polarisations_eV": 3.31, "polarisation_of_plasmon_and_onset": "along b", "lowest_plasmon_eV": 9.38, "interband_onset_eV": null, "reflectance_percent": {"450 nm": 54, "550 nm": 55, "633 nm": 55, "650 nm": 56}, "permittivity_at_633_nm": {"ε1": -3.2, "ε2": 18}, "interband_ε2": {"0.5 eV": 46, "0.75 eV": 34, "1 eV": 29, "1.25 eV": 26, "1.5 eV": 23, "2 eV": 17, "3 eV": 10, "5 eV": 4.1}, "plasmonic_quality_−ε1/ε2_at_633_nm": 0.18, "colour_CIELAB": {"L*": 79, "a*": 0, "b*": 1, "C*": 1}, "sunlight_absorbed_by_an_opaque_piece_percent": 41, "daylight_through_a_10_nm_film_percent": 27, "width_of_hyperbolic_range_eV": 0.0, "absorption_of_a_small_sphere_in_water_um2_per_um3": {"400 to 700 nm": 19, "700 to 1350 nm": 5.9}, "mean_interband_ε2_from_800_to_2500_nm": 30}, "structure": {"cell": {"a": 7.139, "b": 4.37, "c": 7.326}, "sites": [["Ca", "4c", 0.0079, 0.25, 0.1922], ["Rh", "4c", 0.3158, 0.25, 0.9114], ["Zn", "4c", 0.1784, 0.25, 0.5889]], "relaxed_in": "r²SCAN", "starting_structure": "a calculated one from the Open Quantum Materials Database"}, "ground_state": {"method": "r²SCAN", "program": "dft", "energy_above_hull_meV_per_atom": 34, "magnetic_order": "none"}, "notes_on_the_results": {"notes": ["The free electrons' plasma energy is 3.95 eV (3.3 along a, 4.3 along b and 4.1 along c). The plasmon is given for light polarised along b, where the crystal conducts best. That polarisation's ε₁ first rises through zero at 6.36 eV, but with an ε₂ of 2.5 that is too damped to count as a plasmon. With such a loss a zero counts only if its width is under a fifth of its energy, and this one's width is 2.48 eV. The lowest zero that is sharp, or has little loss, is the plasmon at 9.38 eV. By axis, the lowest plasmons are: none under 8 eV (a zero at 0.79 eV is too damped) along a, none under 8 eV (a zero at 6.36 eV is too damped) along b and 7.75 eV along c.", "For light polarised along b, the ε₂ of the transitions between bands is already over 1 at 0.3 eV, the lowest energy that is looked at, so no onset is given. A clear window, in which it stays under 1 just above the plasmon, is looked for only where the plasmon lies under 5 eV.", "At 633 nm, depending on the polarisation, it reflects 56% along a, 57% along b and 53% along c, a contrast of 4 points.", "The absorption of a small sphere of it in water has no strong, clear peak between 0.5 and 5 eV, but rises to 107 μm² per μm³ by 5 eV. The sphere's plasmon needs ε₁ near −3.5 and a small ε₂.", "From 6.36 eV to 7.12 eV, ε₁ is negative for one polarisation and positive for another, and that is the widest of several such stretches. But to count as hyperbolic it has to be larger in size than ε₂ in both, and no such range is 0.05 eV wide. Within that stretch it comes nearest at 6.72 eV, where ε is −0.17 + 2.6i along a, 0.35 + 2.8i along b and −0.48 + 2.5i along c.", "The remaining notes are on the crystal's structure and ground state.", "The crystal lies 34 meV per atom above another structure of this formula, one from Alexandria in space group Imma."]}, "run_times": {"this_property": ["r²SCAN single point with independent-particle optics (12 atoms, 240 k-points, 60-point k-mesh for the optics, 187 bands, k·p interpolation between the k-points): 2.8 min on 4 vCPUs (Intel Xeon)."]}}